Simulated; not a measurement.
{"formula": "Cs3TlV2Cl9", "space_group": "C2/m", "property": "refractive index and optical absorption", "method": {"name": "r²SCAN+U+rVV10 by independent particles, moved to HSE06's gap, without excitons, local fields, phonons or spin–orbit coupling", "program": "dft", "known_error": "We have no test on magnets, and in our tests on 54 other crystals with direct gaps over 1.2 eV, it missed the refractive index measured below the gap by 3% on average."}, "notes": ["HSE06 can hold up moments and open a false gap in a compound that is really a metal, as many with one d electron or a mixed valence are.", "The onsets share the error of HSE06's gap. In our tests on 44 magnetic insulators of 3d metals, HSE06 missed the measured gap, mostly an edge of absorption, by 0.7 eV on average, and was usually too wide.", "The remaining notes are on the crystal's structure and ground state.", "In our tests on five chlorides and bromides, the gap in r²SCAN with a U was up to 1.5 eV too narrow.", "r²SCAN+U+rVV10 can choose the wrong magnetic order, or give one to a crystal that really has none.", "With a U, an order of the d orbitals can distort a crystal far more than it really does."], "caution": "Some of these results are doubtful; see the notes after them.", "values": {"refractive_index_at_long_wavelengths": 2.32, "electronic_permittivity": 5.79, "refractive_index_at_589_nm": 1.81, "refractive_index_at_589_nm_by_polarisation": {"at 36° from a": 1.57, "along b": 1.92, "at 35° from c": 1.92}, "birefringence_at_long_wavelengths": 1.355, "birefringence_at_589_nm": 0.351, "abbe_number": null, "onset_of_direct_absorption_at_1_per_μm_eV": 0.76, "onset_above_band_gap_eV": 0.0, "onset_of_direct_absorption_at_10_per_μm_eV": 0.76, "direct_absorption_at_589_nm_per_μm": 0.88, "efficiency_of_an_ideal_solar_cell_0.5_μm_thick_by_direct_absorption_percent": 4.7}, "structure": {"cell": {"a": 12.593, "b": 7.352, "c": 9.339, "beta": 90.4}, "sites": [["Cs", "2a", 0, 0, 0], ["Cs", "4i", 0.3321, 0, 0.3369], ["Tl", "2c", 0, 0, 0.5], ["V", "4i", 0.3355, 0, 0.852], ["Cl", "2b", 0, 0.5, 0], ["Cl", "4e", 0.25, 0.25, 0], ["Cl", "4i", 0.1813, 0, 0.7044], ["Cl", "8j", 0.0889, 0.2703, 0.297]], "relaxed_in": "r²SCAN+U+rVV10 (U = 1 eV on V)", "starting_structure": "a calculated one from the Alexandria database"}, "ground_state": {"method": "r²SCAN+U+rVV10", "program": "dft", "energy_above_hull_meV_per_atom": 49, "magnetic_order": "antiferromagnetic"}, "notes_on_the_results": {"notes": ["Every transition is moved up by 0.55 eV, which makes the least direct gap 0.76 eV, as in HSE06. That is also its band gap, to within 0.02 eV.", "The transition across r²SCAN+U+rVV10's least direct gap is weak: its Kane energy 2|p|²/m is 0.05 eV, as a mean over polarisations. No transition at that point up to 3.0 eV higher has a mean Kane energy of 1 eV. But absorption is strong just above that gap, so the transition across the least direct gap doesn't describe the edge.", "Some polarisation reaches 1 per μm at 0.76 eV, but from 0.92 to 2.02 eV none does, and only at 2.83 eV do they all. The first polarisation lies at 36° from a and the last at 32° from c, 87° apart. In between, the strongest absorption falls back to 0.00 per μm, at 1.01 eV.", "Up to 8 eV, the mean ε₂, smoothed by 0.1 eV, has 6 peaks, of which the lowest in energy and the most prominent are 11 at 0.8 eV, 1.6 at 4.1 eV, 2.4 at 4.5 eV and 2.9 at 6.6 eV.", "Light of 589 nm lies above the direct gap, so the index there is the real part of a complex one, which we haven't tested and which can change fast with the wavelength. The mean index rises by 0.1411 from 656 to 486 nm, for an Abbe number of 5.7, which doesn't count, since the crystal absorbs at or near those wavelengths.", "The mean indices, the absorption, its onsets and the efficiency are from n and k averaged over the three principal polarisations, whose permittivities are the eigenvalues of the complex tensor. The electronic permittivity is the mean of those eigenvalues in the static limit, and so needn't be the mean index squared. At 589 nm the three polarisations have indices of 1.57, 1.92 and 1.92, and coefficients 4πk/λ of 2.3, 0.20 and 0.14 per μm. The onsets that are given for single polarisations are for linear ones, which needn't be these. Where the polarisations differ much, a real film or powder can be far from their mean, depending on its grains' size and orientation.", "Sunlight (AM1.5G) offers 57.4 mA/cm² above the band gap of 0.75 eV, of which a film 500 nm thick on a mirror, with no reflection at its front, absorbs 11.7. With only the radiative loss of a perfect absorber with that gap, a film's efficiency would be 4.7%. That is as uncertain as the absorption near the edge.", "At photon energies where a polarisation has a negative ε₁ and an ε₂ under 0.05, it reflects light and hardly absorbs it, so its k counts as zero in the absorption, the onsets and the efficiency. That holds for a uniform film, and for these smeared lines, which have no far tails. Lines with tails could absorb much of that light, and so could a film of very fine grains, unless all three ε₁ are negative. Counting that k would raise the efficiency from 4.7 to 11.8%.", "The shift exceeds the gap that it corrects, so the strength of the absorption near the edge is uncertain. Where that absorption is strong, the index is uncertain too, even at long wavelengths. In a magnet one shift for all transitions is crude, and those within an ion's own shell, which colour many such crystals, are missing. If p, d or f levels of Tl form a band edge, spin–orbit coupling mixes them, which can brighten a weak or forbidden transition, though not one that parity forbids, and can shrink the spread between polarisations.", "The remaining notes are on the crystal's structure and ground state.", "The crystal's relaxation began in space group P-3m1 with 15 atoms in the primitive cell, and didn't keep that symmetry."]}, "run_times": {"this_property": ["HSE06 single point with band energies, 3 runs (30 atoms, 12 k-points, spin-polarised): from 90 s to 3.2 min (both of those: bands at 4 k-points) on 32 vCPUs (Intel Xeon), summing to 6.9 min.", "PBEsol+U single point, 2 runs (30 atoms, 4 k-points, spin-polarised): 27 to 28 s each on 4 vCPUs (Intel Xeon).", "PBEsol+U search for the lowest filling of the orbitals (30 atoms, 4 k-points, spin-polarised, light settings): 23 min on 4 vCPUs (Intel Xeon).", "r²SCAN+U+rVV10 single point with independent-particle optics (30 atoms, 144 k-points, 301 bands, k·p interpolation between the k-points, spin-polarised): 6.8 min on 16 vCPUs (Intel Xeon).", "r²SCAN+U+rVV10 single point with independent-particle optics (30 atoms, 144 k-points, 1 k-point for the optics, 59 empty bands, spin-polarised): 3.6 min on 16 vCPUs (Intel Xeon).", "Together these used 8.1 vCPU-hours."]}}